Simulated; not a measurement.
{"formula": "PdP2", "space_group": "C2/c", "property": "self-trapping of a carrier as a small polaron", "of": {"carrier": "electron"}, "method": {"name": "r²SCAN supercell at one k-point, searched from several distortions in PBEsol, with the carrier's self-interaction avoided by taking its energy from an orbital of the distorted, neutral cell and its forces from a run with a twentieth of it", "program": "VASP 6.6.1, with our DFT code for the permittivities", "known_error": "In 34 cases in oxides and halides, of which only three were free holes, it agreed with measurement on whether a carrier traps itself."}, "notes": ["A starting distortion around a single atom was calculated for Pd, and for no other element."], "values": {"trapping_energy_eV": 0.0}, "structure": {"cell": {"a": 6.894, "b": 5.864, "c": 5.887, "beta": 121.67}, "sites": [["Pd", "4c", 0.25, 0.25, 0], ["P", "8f", 0.1862, 0.1241, 0.334]], "relaxed_in": "r²SCAN", "starting_structure": "a calculated one from the Materials Project"}, "ground_state": {"method": "r²SCAN", "program": "our DFT code", "energy_above_hull_meV_per_atom": 0, "magnetic_order": "none"}, "notes_on_the_results": {"notes": ["The supercell has 54 atoms, and its images lie 10.0 Å apart. In that cell, at one mean-value k-point, away from Γ, VASP relaxed two starting distortions with PBEsol, in which none bound the electron, and then the likeliest of them with r²SCAN. In r²SCAN, at that k-point, the undistorted cell's lowest empty orbital is 55% on Pd and 45% on P, counting only what lies within spheres about the atoms, which would miss much of it if it is s-like.", "No self-trapped electron was found. From the likeliest starting structure it spread too far to count as localised in both functionals, even when the forces that it exerts on the atoms were artificially increased. So the trapping energy is given as 0. A large polaron, wider than the cell, isn't ruled out.", "The remaining notes are on the crystal's structure and ground state.", "At its size, the gap in r²SCAN is typically 20 to 40% too narrow, by our tests, and can be under half the real one."]}, "run_times": {"this_property": ["Our DFT code, r²SCAN single point (6 atoms, 100 k-points): 6 s on 4 vCPUs (AMD EPYC).", "Our DFT code, r²SCAN DFPT Γ-point phonons, permittivity and Born charges with their ground state (6 atoms, 216 k-points, 405-point k-mesh for the density and further k-points of its own for the field's response): 43 s on 16 vCPUs (AMD EPYC)."]}}